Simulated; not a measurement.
{"formula": "C8H9F8N4NiSb", "space_group": "P4/nmm", "property": "phonon spectrum", "method": {"name": "harmonic phonons by finite displacements in r²SCAN+rVV10", "program": "The DFT code for the forces and phonopy 4.13 for the interpolation, with our own scripts for the force constants and sums", "known_error": "In our tests of r²SCAN on magnetic insulators, mostly with a U, the highest optical frequency at Γ, without any longitudinal shift, was typically 1% from the measured one and at worst 35% (17 crystals), and the entropy, which lacks the spins' part, up to 22% too low (4)."}, "notes": ["The force constants are from frozen waves at 6 distinct wavevectors, on a superlattice that is at least 12 Å across.", "The LO–TO splitting is from Born charges and ε∞ found by perturbation theory with PBEsol+U, on the crystal as relaxed in PBEsol+U, with a U of 6.2 eV on Ni, so the longitudinal modes and the highest frequency are less sure than the rest.", "The sums over the modes are given whether or not the crystal survives to each temperature, and leave out anharmonicity, thermal expansion and the spins' part.", "An instability between the calculated wavevectors could be missed, as could a weak one to a uniform strain.", "The Debye temperature is that of a Debye spectrum with the same mean frequency, and can lie far from the usual one, which rests on the sound waves.", "The dispersion's lines are in the reciprocal axes of the conventional cell, and run from Γ up to the wave that doubles the primitive cell. A point with * is interpolated, which is least sure for the lowest branches, and can make a real mode imaginary. At ζ = 0 the longitudinal modes have their shift for that direction. Only the lowest and the highest modes are listed, and … stands for the rest.", "The values leave out spin–orbit coupling.", "The remaining notes are on the crystal's structure and ground state.", "Without a U, the gap in r²SCAN+rVV10 of a compound with moments on an open d shell can be several times too narrow.", "r²SCAN+rVV10 can choose the wrong magnetic order, or give one to a crystal that really has none."], "caution": "Some of these results are doubtful; see the notes after them.", "structure": {"origin_choice": 2, "cell": {"a": 9.774, "c": 6.394}, "sites": [["Ni", "2a", 0.75, 0.25, 0], ["Sb", "2c", 0.25, 0.25, 0.4042], ["C", "16k", 0.0254, 0.5747, 0.1702], ["N", "8g", 0.1003, 0.8997, 0], ["H", "2b", 0.75, 0.25, 0.5], ["H", "16k", 0.0463, 0.6338, 0.3092], ["F", "2c", 0.25, 0.25, 0.1102], ["F", "2c", 0.25, 0.25, 0.699], ["F", "4f", 0.75, 0.25, 0.3227], ["F", "8i", 0.25, 0.0554, 0.4073]], "relaxed_in": "r²SCAN+rVV10", "starting_structure": "a measured one from the Crystallography Open Database"}, "values": {"has_imaginary_modes": null, "highest_frequency_cm-1": 3244, "optical_frequencies_at_gamma_cm-1": [38, 38, 41, 41, 48, 52, 52, 64, 64, 68, 72, 77, 84, 91, 91, 97, 102, 126, 126, 128, 141, 141, 153, 153, 153, 166, 166, 166, 166, 168, 172, 172, 172, 175, 175, 190, 190, 195, 199, 199, 203, 203, 216, 218, 221, 221, 232, 234, 255, 269, 270, 270, 270, 272, 272, 273, 273, 273, 274, 274, 277, 277, 285, 285, 286, 288, 288, 375, 393, 393, 415, 456, 498, 498, 518, 552, 556, 583, 583, 628, 628, 633, 633, 636, 636, 657, 663, 663, 674, 674, 687, 694, 695, 709, 713, 713, 715, 764, 777, 777, 784, 810, 834, 834, 857, 922, 929, 929, 950, 989, 1005, 1005, 1005, 1011, 1011, 1014, 1028, 1053, 1055, 1055, 1069, 1069, 1069, 1072, 1091, 1091, 1093, 1093, 1095, 1104, 1113, 1125, 1125, 1147, 1153, 1153, 1160, 1251, 1259, 1259, 1261, 1262, 1262, 1265, 1266, 1275, 1327, 1362, 1369, 1369, 1417, 1441, 1443, 1443, 1462, 1514, 1522, 1522, 1534, 1560, 1561, 1561, 1573, 1641, 1645, 1645, 1651, 3221, 3222, 3224, 3224, 3224, 3224, 3230, 3230, 3231, 3234, 3236, 3236, 3239, 3239, 3240, 3243], "frequencies_at_zone_boundary_cm-1": {"X": [22, 22, 37, 37, 43, 43, 45, 45, 50, 50, 69, 69, 72, 72, 92, 92, 104, 104, 109, 109, 113, 113, 123, 123, 136, 136, 147, 147, 157, 157, 166, 166, 171, 171, 173, 173, 181, 181, 189, 189, 190, 190, 204, 204, 218, 218, 226, 226, 232, 232, 261, 261, 265, 265, 267, 267, 269, 269, 272, 272, 273, 273, 277, 277, 280, 280, 282, 282, 286, 286, 385, 385, 405, 405, 479, 479, 510, 510, 554, 554, 583, 583, 630, 630, 636, 636, 637, 637, 663, 663, 666, 666, 681, 681, 694, 694, 711, 711, 714, 714, 770, 770, 780, 780, 822, 822, 846, 846, 926, 926, 940, 940, 994, 994, 1007, 1007, 1011, 1011, 1022, 1022, 1054, 1054, 1063, 1063, 1072, 1072, 1082, 1082, 1090, 1090, 1096, 1096, 1114, 1114, 1119, 1119, 1150, 1150, 1157, 1157, 1255, 1255, 1262, 1262, 1264, 1264, 1267, 1267, 1292, 1292, 1365, 1365, 1396, 1396, 1442, 1442, 1455, 1455, 1518, 1518, 1528, 1528, 1561, 1561, 1568, 1568, 1643, 1643, 1648, 1648, 3221, 3221, 3224, 3224, 3224, 3224, 3230, 3230, 3232, 3232, 3238, 3238, 3238, 3238, 3242, 3242], "M": [28, 28, 33, 33, 41, 41, 41, 41, 43, 43, 56, 56, 72, 72, 79, 79, 91, 91, 110, 110, 123, 123, 134, 134, 141, 141, 145, 145, 165, 165, 167, 167, 173, 173, 174, 174, 184, 184, 186, 186, 190, 190, 220, 220, 227, 227, 227, 227, 229, 229, 232, 232, 260, 260, 261, 261, 271, 271, 272, 272, 273, 273, 276, 276, 277, 277, 288, 288, 290, 290, 394, 394, 396, 396, 488, 488, 501, 501, 553, 553, 583, 583, 628, 628, 636, 636, 642, 642, 663, 663, 672, 672, 675, 675, 695, 695, 712, 712, 713, 713, 774, 774, 775, 775, 832, 832, 835, 835, 934, 934, 934, 934, 994, 994, 1002, 1002, 1018, 1018, 1018, 1018, 1056, 1056, 1062, 1062, 1069, 1069, 1083, 1083, 1092, 1092, 1095, 1095, 1109, 1109, 1125, 1125, 1152, 1152, 1154, 1154, 1262, 1262, 1263, 1263, 1263, 1263, 1263, 1263, 1290, 1290, 1369, 1369, 1394, 1394, 1444, 1444, 1453, 1453, 1522, 1522, 1524, 1524, 1561, 1561, 1567, 1567, 1646, 1646, 1646, 1646, 3221, 3221, 3223, 3223, 3225, 3225, 3230, 3230, 3232, 3232, 3237, 3237, 3240, 3240, 3241, 3241], "Z": [29, 29, 29, 29, 37, 37, 53, 53, 62, 62, 71, 75, 75, 78, 79, 88, 104, 104, 116, 116, 119, 130, 146, 146, 152, 152, 153, 161, 162, 162, 162, 170, 170, 172, 172, 172, 183, 183, 190, 190, 194, 194, 195, 197, 197, 219, 224, 225, 225, 260, 267, 267, 270, 270, 270, 270, 271, 273, 273, 274, 275, 275, 279, 281, 281, 283, 287, 287, 300, 327, 367, 389, 389, 408, 459, 500, 500, 519, 552, 555, 565, 567, 628, 628, 629, 629, 629, 629, 656, 674, 674, 684, 685, 691, 693, 694, 710, 716, 716, 728, 766, 777, 777, 785, 821, 840, 840, 864, 911, 924, 924, 945, 997, 999, 1006, 1006, 1010, 1010, 1017, 1024, 1053, 1061, 1061, 1069, 1072, 1072, 1072, 1081, 1081, 1082, 1082, 1089, 1116, 1130, 1130, 1143, 1143, 1147, 1148, 1148, 1234, 1243, 1251, 1251, 1261, 1262, 1262, 1268, 1365, 1373, 1373, 1386, 1391, 1446, 1449, 1449, 1457, 1513, 1520, 1520, 1544, 1557, 1560, 1562, 1562, 1570, 1640, 1643, 1643, 1669, 3221, 3222, 3224, 3224, 3224, 3224, 3230, 3231, 3231, 3234, 3236, 3236, 3239, 3239, 3240, 3244], "R": [29, 29, 34, 34, 51, 51, 56, 56, 74, 74, 75, 75, 88, 88, 100, 100, 106, 106, 110, 110, 114, 114, 118, 118, 133, 133, 156, 156, 161, 161, 170, 170, 173, 173, 180, 180, 185, 185, 186, 186, 191, 191, 198, 198, 220, 220, 225, 225, 246, 246, 264, 264, 268, 268, 270, 270, 271, 271, 272, 272, 276, 276, 276, 276, 283, 283, 294, 294, 306, 306, 379, 379, 399, 399, 481, 481, 509, 509, 553, 553, 566, 566, 629, 629, 629, 629, 630, 630, 665, 665, 680, 680, 688, 688, 692, 692, 713, 713, 722, 722, 772, 772, 781, 781, 830, 830, 851, 851, 918, 918, 935, 935, 996, 996, 1010, 1010, 1010, 1010, 1020, 1020, 1057, 1057, 1066, 1066, 1074, 1074, 1078, 1078, 1079, 1079, 1086, 1086, 1123, 1123, 1138, 1138, 1145, 1145, 1146, 1146, 1240, 1240, 1247, 1247, 1262, 1262, 1265, 1265, 1369, 1369, 1379, 1379, 1448, 1448, 1452, 1452, 1457, 1457, 1517, 1517, 1538, 1538, 1561, 1561, 1566, 1566, 1642, 1642, 1650, 1650, 3221, 3221, 3224, 3224, 3224, 3224, 3230, 3230, 3232, 3232, 3238, 3238, 3238, 3238, 3242, 3242], "A": [29, 29, 35, 35, 36, 36, 54, 54, 56, 56, 73, 73, 77, 77, 104, 104, 108, 108, 113, 113, 121, 121, 123, 123, 140, 140, 153, 153, 160, 160, 171, 171, 173, 173, 179, 179, 187, 187, 189, 189, 190, 190, 215, 215, 222, 222, 225, 225, 231, 231, 260, 260, 265, 265, 270, 270, 271, 271, 271, 271, 276, 276, 277, 277, 288, 288, 290, 290, 305, 305, 389, 389, 390, 390, 491, 491, 500, 500, 553, 553, 566, 566, 628, 628, 629, 629, 631, 631, 671, 671, 674, 674, 687, 687, 692, 692, 715, 715, 720, 720, 776, 776, 777, 777, 839, 839, 842, 842, 923, 923, 930, 930, 995, 995, 1010, 1010, 1012, 1012, 1018, 1018, 1060, 1060, 1062, 1062, 1076, 1076, 1077, 1077, 1080, 1080, 1085, 1085, 1130, 1130, 1131, 1131, 1143, 1143, 1147, 1147, 1235, 1235, 1252, 1252, 1263, 1263, 1264, 1264, 1372, 1372, 1376, 1376, 1449, 1449, 1450, 1450, 1451, 1451, 1520, 1520, 1534, 1534, 1562, 1562, 1565, 1565, 1643, 1643, 1648, 1648, 3221, 3221, 3224, 3224, 3225, 3225, 3230, 3230, 3232, 3232, 3237, 3237, 3240, 3240, 3241, 3241]}, "dispersion_cm-1": {"(ζ, 0, 0)": {"ζ = 0": [0, 0, 0, 38, 39, 41, 41, 48, 52, 52, 64, 68, 68, 72, 77, 84, 91, 91, 97, 102, "…", 3234, 3236, 3236, 3239, 3239, 3240, 3243], "ζ = 1/4*": [9, 28, 31, 40, 40, 41, 42, 47, 49, 52, 63, 71, 74, 75, 76, "…", 3237, 3239, 3239, 3241, 3243], "ζ = 1/2": [22, 22, 37, 37, 43, 43, 45, 45, 50, 50, 69, 69, 72, 72, 92, 92, 104, 104, 109, 109, 113, 113, 123, 123, 136, 136, 147, 147, 157, 157, "…", 3230, 3230, 3232, 3232, 3238, 3238, 3238, 3238, 3242, 3242]}, "(ζ, ζ, 0)": {"ζ = 0": [0, 0, 0, 38, 39, 41, 41, 48, 52, 52, 64, 68, 68, 72, 77, 84, 91, 91, 97, 102, "…", 3234, 3236, 3236, 3239, 3239, 3240, 3243], "ζ = 1/4*": [16, 17, 34, 38, 39, 42, 45, 46, 50, 54, 54, 70, 72, 75, 76, "…", 3238, 3238, 3240, 3241, 3243], "ζ = 1/2": [28, 28, 33, 33, 41, 41, 41, 41, 43, 43, 56, 56, 72, 72, 79, 79, 91, 91, 110, 110, 123, 123, 134, 134, 141, 141, 145, 145, 165, 165, "…", 3230, 3230, 3232, 3232, 3237, 3237, 3240, 3240, 3241, 3241]}, "(0, 0, ζ)": {"ζ = 0": [0, 0, 0, 38, 38, 41, 41, 48, 52, 52, 64, 64, 68, 75, 77, 84, 91, 91, 97, 102, 126, 126, 128, "…", 3234, 3236, 3236, 3239, 3239, 3241, 3243], "ζ = 1/4*": [13, 13, 38, 38, 45, 45, 50, 50, 56, 61, 61, 63, 71, 76, 83, 93, 96, 96, 97, 123, 123, 129, "…", 3234, 3236, 3236, 3239, 3239, 3240, 3243], "ζ = 1/2": [29, 29, 29, 29, 37, 37, 53, 53, 62, 62, 71, 75, 75, 78, 79, 88, 104, 104, 116, 116, 119, 130, "…", 3234, 3236, 3236, 3239, 3239, 3240, 3244]}}, "density_of_states": {"bin_width_cm-1": 200, "percent_of_modes": [23, 16, 5, 12, 5, 14, 7, 7, 2, 0, 0, 0, 0, 0, 0, 0, 9]}, "mean_frequency_cm-1": 887, "mean_frequency_by_element_cm-1": {"Ni": 220, "Sb": 240, "C": 865, "N": 746, "H": 1643, "F": 295}, "debye_temperature_of_the_mean_frequency_K": 1702, "widest_gap_cm-1": 1552, "branch_groups": [{"branches": 70, "range_cm-1": [0, 327], "kinetic_energy_percent": {"F": 50, "C": 20, "N": 11}}, {"branches": 4, "range_cm-1": [367, 415], "kinetic_energy_percent": {"C": 65, "H": 34}}, {"branches": 4, "range_cm-1": [456, 519], "kinetic_energy_percent": {"N": 70, "C": 20}}, {"branches": 2, "range_cm-1": [552, 556], "kinetic_energy_percent": {"F": 100}}, {"branches": 2, "range_cm-1": [565, 583], "kinetic_energy_percent": {"F": 100}}, {"branches": 6, "range_cm-1": [627, 642], "kinetic_energy_percent": {"F": 85, "Sb": 15}}, {"branches": 8, "range_cm-1": [656, 695], "kinetic_energy_percent": {"F": 44, "N": 30, "C": 18}}, {"branches": 4, "range_cm-1": [709, 728], "kinetic_energy_percent": {"C": 85}}, {"branches": 4, "range_cm-1": [764, 785], "kinetic_energy_percent": {"C": 45, "N": 39, "H": 16}}, {"branches": 4, "range_cm-1": [810, 864], "kinetic_energy_percent": {"H": 85, "C": 13}}, {"branches": 4, "range_cm-1": [911, 950], "kinetic_energy_percent": {"H": 80, "C": 20}}, {"branches": 8, "range_cm-1": [989, 1028], "kinetic_energy_percent": {"H": 71, "C": 28}}, {"branches": 12, "range_cm-1": [1053, 1096], "kinetic_energy_percent": {"H": 39, "C": 33, "N": 27}}, {"branches": 8, "range_cm-1": [1104, 1160], "kinetic_energy_percent": {"H": 52, "C": 40}}, {"branches": 26, "range_cm-1": [1234, 1573], "kinetic_energy_percent": {"H": 48, "C": 33, "N": 19}}, {"branches": 4, "range_cm-1": [1640, 1669], "kinetic_energy_percent": {"C": 76, "H": 14}}, {"branches": 16, "range_cm-1": [3221, 3244], "kinetic_energy_percent": {"H": 92}}], "zero_point_energy_meV_per_atom": 165.0, "vibrational_free_energy_meV_per_atom": {"50 K": 165, "100 K": 163, "200 K": 155, "298 K": 143, "600 K": 81, "1000 K": -43}, "vibrational_entropy_J_per_K_mol_atoms": {"50 K": 1.8, "100 K": 4.7, "200 K": 10.0, "298 K": 14.3, "600 K": 24.7, "1000 K": 34.6}, "isochoric_heat_capacity_J_per_K_mol_atoms": {"50 K": 2.8, "100 K": 5.8, "200 K": 9.5, "298 K": 12.1, "600 K": 17.7, "1000 K": 20.9}, "isochoric_specific_heat_at_298_K_J_per_g_K": 0.762, "mean_on_site_force_constant_N_per_m": {"Ni": 204, "Sb": 821, "C": 833, "N": 655, "H": 221, "F": 150}, "rms_displacement_along_one_axis_at_298_K_Å": null, "rms_displacement_along_one_axis_at_0_K_Å": null, "rms_displacement_by_axis_at_298_K_Å": null}, "ground_state": {"method": "r²SCAN+rVV10", "program": "dft", "energy_above_hull_meV_per_atom": 199, "magnetic_order": "antiferromagnetic"}, "notes_on_the_results": {"notes": ["The optical frequencies at Γ are without the shift of the longitudinal modes, which takes none above the highest.", "The zone's boundary is listed only where a wave doubles the cell. The softest mode there has 49% of its kinetic energy on F, 16% on Sb and 15% on C. F moves furthest.", "A mode at Γ or on the zone's boundary is too soft, beside the calculation's noise, to be sure of its frequency or that it's real, so the displacements are unsettled and may be far off, and the sums at 50 to 200 K are less sure than the rest.", "The forces are those of its calculated antiferromagnetic order at 0 K."]}, "run_times": {"this_property": ["r²SCAN+rVV10 single point, 126 runs (spin-polarised): from 61 s (124 atoms, 32 k-points) to 5.0 min (248 atoms, 16 k-points) on 16 vCPUs (AMD EPYC), summing to 5.8 h.", "PBEsol+U single point (124 atoms, 8 k-points, spin-polarised): 19 s on 16 vCPUs (AMD EPYC).", "PBEsol+U relaxation, 2 runs (124 atoms, spin-polarised): 47 s (36 k-points, 2 steps) and 50 s (8 k-points, 10 steps) on 16 vCPUs (AMD EPYC).", "PBEsol+U single point with band energies, 2 runs (124 atoms, 36 k-points, spin-polarised): 53 s (bands at 15 k-points) and 1.7 min (bands at 31 k-points) on 16 vCPUs (AMD EPYC).", "PBEsol+U DFPT permittivity and Born charges with their ground state (124 atoms, 18 k-points, further k-points of its own for the field's response, spin-polarised): 2.6 min on 16 vCPUs (AMD EPYC).", "phonopy, phonon spectrum and thermal properties from given force constants (62 atoms): 14 s on 4 vCPUs (AMD EPYC).", "phonopy, phonon density of states from given force constants (62 atoms): 5 s on 4 vCPUs (AMD EPYC).", "phonopy, phonon dispersion from given force constants (62 atoms): 5 s on 4 vCPUs (AMD EPYC).", "Together these used 95 vCPU-hours."]}}